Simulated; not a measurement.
{"step": "Ni(dmap)* → Ni(CH3N(CH3)CH2C(CH3)O)* + H*", "abbreviations": {"dmap": "1-dimethylamino-2-propoxide, C5H12NO"}, "face": "NiSi(010)", "about": "Part of a network of reactions for the thermal atomic layer deposition of NiSi on itself. The slab was cut from the crystal at rev-vdW-DF2's lattice (a = 5.156, b = 3.364, c = 5.600 Å), and is 6.7 Å thick, with its lowest 40% of atoms held and Ni and Si outermost. In rev-vdW-DF2 its surface energy is 16% above that of the lowest face that was tried, (111), at chemical potentials midway between those of the film's equilibria with its two neighbouring solids. In rev-vdW-DF2's tests of this slab with Cl, CO and an adatom, a finer k-mesh than the energies' moved an energy of adsorption by up to 0.01 eV (0.9%), a wider cell (where the site was the same) by 0.05 eV (3.9%), and more held layers by 0.03 eV (2.3%), where the percentages are of those energies' mean size. Large adsorbates in the wide cell also shift the top atoms sideways, by up to 0.5 Å, which those tests don't cover. ", "method": "Plane-wave PAW DFT in our DFT code. rev-vdW-DF2 made the structures and vibrations, from starts that learned potentials proposed, and r²SCAN+rVV10, optB88-vdW and RPBE are single points on those structures. optB88-vdW is close kin to rev-vdW-DF2, so their agreement shows little, and RPBE has no dispersion, so it binds large fragments too weakly. A star marks what is adsorbed. Each fragment is alone in its cell on a clean face, where a film that grows is crowded and rough. Energies are electronic, with no zero-point energy unless they say so. The slab is Ni40Si40, with its lowest 32 atoms held, in a cell of 1.16 nm² by 25 Å, with a dipole correction. Its k-mesh is 2×2 shifted for structures and 3×3 shifted for energies, which are extrapolated from a Gaussian smearing of 0.2 eV. Each energy had a search for lower electronic states. rev-vdW-DF2's also tested for a magnet, and the other methods have spin only where it found one. Wavenumbers are with the slab held still, so by the reduced mass the stretch of a bond to one of its atoms is too low, by up to about half where that atom is much the lighter. Reactants and products are each at their lowest found, and apart, from runs that aren't among those timed here. Atoms count as bonded within 1.22 times the sum of their covalent radii plus 0.1 Å, and hollows of different stacking aren't told apart.", "search": "The learned potential PET-MAD began 18 scans and 40 guesses with the bonds half made, and refined the lowest, which it also tried at 24 other places. Another learned potential climbed from 32 copies of the lowest tops. DFT tried 3 of the lowest paths, and a lower one may exist. Moves between sites and conformers are taken to be faster than the step. One calculator jumped between all these structures, which is the likely cause of any warning on its trajectory's energy.", "known_errors": ["Against 15 barriers of small molecules on Ru, Rh, Ir and NiAl, derived from measurements (three are those of functionals that match molecular beams, one of them RPBE), the mean absolute error was 0.41 eV (46% of the mean size) in rev-vdW-DF2, 0.50 (55%) in r²SCAN+rVV10, 0.35 (39%) in optB88-vdW and 0.16 (18%) in RPBE. On average rev-vdW-DF2 put the 7 from the gas 0.56 eV (77%) too low, the 5 splittings on the surface 0.29 eV (31%) too low and the 3 recombinations 0.28 eV (22%) too high. In rev-vdW-DF2, 29 differences between them of over 0.2 eV (0.87 on average) were 58% off, and 86% had the right sign. So rev-vdW-DF2 missed our pass mark (0.2 eV and 25%, with differences under 50% off and 85% right in sign). RPBE met it. Trends between faces are barely tested. No measured case had a halogen, a precursor or a large ligand, or was on Mo or a silicide.", "In all 26 whole reactions that were checked against tabulated enthalpies (of metal halides, carbonyls and RuO₄), all four methods put the way from the gaseous precursor to the film too far uphill, by a mean 1.6 to 1.9 eV a molecule (47% to 57% of the mean size). Their spread doesn't show this error, and how it's shared among the steps is unknown.", "A random 162 steps were searched again on PET-MAD alone, about three times as hard and from another seed. In rev-vdW-DF2 its top was over 0.1 eV lower (about 14% of a typical barrier) in 24, and that much higher in 11. Only 10 of the lower ones were converged saddles that lead to the products, and those were at most 0.5 eV lower.", "As a test of the program alone, VASP made r²SCAN+rVV10 single points on the same structures for 1099 steps of smaller fragments without spin. Its barriers differed from our DFT code's by a mean 0.004 eV (0.6% of their mean size), and by at most 0.03."], "outcome": "The top is a saddle that was converged on DFT's forces, with a negative curvature along its mode. DFT relaxations from its two sides gave the structures before and after it. Those could stop at 0.05 eV/Å, so either may be a shelf and no true minimum.", "top_above_the_reactants_eV": {"rev-vdW-DF2": 1.5, "r²SCAN+rVV10": 1.6, "optB88-vdW": 1.52, "RPBE": 1.59, "range": "0.10 eV, 6% of their mean size (0.10 eV without RPBE)"}, "reaction_energy_eV": {"rev-vdW-DF2": 0.17, "r²SCAN+rVV10": 0.06, "optB88-vdW": 0.18, "RPBE": 0.48, "range": "0.42 eV, 189% of their mean size (0.12 eV without RPBE)", "signs": "agree"}, "rates": {"about": "By transition-state theory, at kT/h over the highest in free energy of the top and the two sides, with no tunnelling, diffusion or count of equivalent paths. Where two fragments meet, a constant is per site, and is to be multiplied by both coverages. The adsorbate's atoms vibrate harmonically on a rigid slab, with imaginary modes and those under 50 cm⁻¹ raised to that, which understates the entropy of what is loosely bound.", "°C": [200, 300, 400], "forward": {"rev-vdW-DF2_zero_point_change_to_the_top_eV": -0.21, "rev-vdW-DF2_prefactor_over_the_top_at_300_°C_per_s": "5.5e+12", "log10_rate_constant_per_s": {"rev-vdW-DF2": [-1.1, 1.4, 3.2], "r²SCAN+rVV10": [-2.2, 0.5, 2.4], "optB88-vdW": [-1.3, 1.2, 3.0], "RPBE": [-2.0, 0.6, 2.5], "range": [1.1, 0.9, 0.8], "range_without_RPBE": [1.1, 0.9, 0.8]}}, "backward": {"rev-vdW-DF2_zero_point_change_to_the_top_eV": -0.07, "rev-vdW-DF2_prefactor_over_the_top_at_300_°C_per_s": "3.5e+13", "log10_rate_constant_per_s": {"rev-vdW-DF2": [0.0, 2.5, 4.2], "r²SCAN+rVV10": [-2.3, 0.6, 2.5], "optB88-vdW": [-0.1, 2.4, 4.1], "RPBE": [2.4, 4.4, 5.8], "range": [4.7, 3.8, 3.3], "range_without_RPBE": [2.3, 1.9, 1.7]}}}, "in_rev-vdW-DF2": {"apart": {"Ni(dmap)*": "Ni to 4 Ni and 3 Si; O to 1 Si", "Ni(CH3N(CH3)CH2C(CH3)O)*": "Ni to 4 Ni and 3 Si; C to 1 Si; O to 1 Si", "H*": "H to 1 Si"}, "along_the_path": {"before": {"eV_against_the_top_on_the_structures_mesh": -0.99, "parting_C6–H7_Å": 1.11, "bonded": "Ni to 2 Ni and 2 Si; O to 1 Si"}, "top": {"eV_against_the_top_on_the_structures_mesh": 0.0, "parting_C6–H7_Å": 1.69, "bonded": "Ni to 1 Ni and 2 Si; H to 1 Ni; O to 1 Si"}, "after": {"eV_against_the_top_on_the_structures_mesh": -0.07, "parting_C6–H7_Å": 2.07, "bonded": "Ni to 1 Ni and 2 Si; H to 1 Ni; O to 1 Si"}}, "at_the_top": {"bonds_to_the_slab_Å": {"Ni1–Si(s)": [2.24, 2.25], "Ni1–Ni(s)": [2.43], "H7–Ni(s)": [1.78], "O8–Si(s)": [1.7]}, "own_bonds_Å": {"Ni1–C6": 2.2, "C2–C6": 1.52, "Ni1–H7": 1.57, "C6–O8": 1.4, "C6–C9": 1.54, "Ni1–N12": 1.99, "C9–N12": 1.5, "N12–C13": 1.48, "N12–C17": 1.47}, "bader_charge_e": -0.83, "bader_charges_e": {"Ni1": 0.04, "C2": 0.03, "C6": 0.4, "O8": -1.34, "C9": 0.29, "N12": -0.94, "C13": 0.3, "C17": 0.3}, "work_function_eV": {"clean": 5.01, "with_it": 3.71}, "d_band_centre_of_the_bonded_atoms_when_clean_eV": -1.77, "largest_move_of_a_slab_atom_Å": 0.17, "wavenumbers_cm-1": "529i 68 90 94 118 140 154 174 223 232 241 259 274 290 302 333 368 432 450 463 556 618 685 819 841 895 937 980 1005 1026 1065 1080 1142 1162 1168 1229 1256 1311 1349 1388 1405 1412 1419 1423 1427 1433 1444 1448 1559 2838 2890 2895 2903 2968 2986 3002 3007 3013 3024 3047", "structure_Å": "Ni1 0.00 0.00 1.34; C2 1.66 2.22 3.15; H3 2.01 1.36 3.74; H4 1.46 3.06 3.84; H5 2.48 2.52 2.47; C6 0.40 1.90 2.37; H7 1.25 0.95 1.26; O8 0.01 3.00 1.59; C9 -0.78 1.44 3.24; H10 -1.69 1.93 2.85; H11 -0.66 1.71 4.31; N12 -0.96 -0.04 3.08; C13 -0.09 -0.81 3.99; H14 -0.23 -1.88 3.80; H15 -0.35 -0.59 5.05; H16 0.96 -0.55 3.82; C17 -2.36 -0.45 3.26; H18 -2.45 -1.53 3.04; H19 -3.00 0.10 2.56; H20 -2.69 -0.26 4.30; Si(s) 0.47 -1.81 0.11; Si(s) -1.59 0.78 -0.05; Ni(s) 2.01 -0.01 -0.03; Si(s) 0.62 3.39 0.05"}}, "run_times": ["a search for a fragment's poses with the learned potential PET-MAD (100 atoms): 934 s on 16 vCPUs (AMD EPYC).", "a search for a step's saddles with the learned potential PET-MAD (100 atoms): 1,391 s on 16 vCPUs (AMD EPYC).", "rev-vdW-DF2 search for a saddle and its ends in our DFT code, with the learned potential PET-MAD choosing the steps (100 atoms): 1,191 s on 16 vCPUs (Intel Xeon).", "rev-vdW-DF2 relaxation of a slab in our DFT code (80 atoms): 40 s on 16 vCPUs (Intel Xeon).", "rev-vdW-DF2 single point on a slab in our DFT code, with a search for lower electronic states, 3 runs (80 to 100 atoms): 38 to 1,563 s each on 16 vCPUs (Intel Xeon).", "r²SCAN+rVV10 single point on a slab in our DFT code, with a search for lower electronic states, 2 runs (80 to 100 atoms): 477 to 523 s each on 16 vCPUs (Intel Xeon).", "optB88-vdW single point on a slab in our DFT code, with a search for lower electronic states, 2 runs (80 to 100 atoms): 35 to 81 s each on 16 vCPUs (AMD EPYC).", "RPBE single point on a slab in our DFT code, with a search for lower electronic states, 2 runs (80 to 100 atoms): 28 to 62 s each on 16 vCPUs (AMD EPYC).", "searches for saddles and their ends with a learned potential, and not DFT (100 atoms): 28 s on one shared H100.", "rev-vdW-DF2 force constants of an adsorbate by finite differences in our DFT code, 4 runs (100 atoms): 486 to 969 s each on 16 vCPUs (AMD EPYC, Intel Xeon)."]}